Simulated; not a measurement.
{"formula": "Nd5Zr3Ni16As12", "space_group": "P-62m", "property": "electric field gradients and quadrupole couplings", "method": {"name": "r²SCAN", "program": "our DFT code", "known_error": "In our tests on 74 crystals, 83 quadrupole couplings of various elements lay typically 10% from the measured ones, and within 25% four times in five, though small ones can be far off."}, "notes": ["The gradients are for atoms at rest. Vzz is the tensor's principal value of largest size. A coupling is the size of eQVzz/h, for the isotope's tabulated quadrupole moment Q (Stone, IAEA, INDC(NDS)-0833, 2021). A site's number counts its element's sites in the structure's order.", "The gradient at Ni1, Ni2, Ni3 and Ni4 is less sure than the known error says. In our repeats of gradients over 0.3 × 10²¹ V/m² that passed our other checks, our DFT code's and VASP's sizes differed by over a quarter at 17 of 48 sites of Ni and 12 of 44 of Ir, against 4% of all others.", "In our tests on five metals of lanthanides with 4f in the core, each relaxed in both codes, our DFT code's and VASP's gradients at atoms other than the lanthanide and Pt differed by up to a quarter, and small ones and their asymmetries by more.", "Any hyperfine field from the 4f moments of Nd is left out.", "The remaining notes are on the crystal's structure and ground state.", "Nd is calculated as trivalent, with its 4f electrons held in the core, so their moment and levels are left out. Its PAW file is pslibrary's, regenerated with an added f projector that was set by agreement with VASP."], "caution": "Some of these results are doubtful; see the notes after them.", "values": {"sites": {"Nd1": {"Vzz_1e21_V_per_m2": null}, "Nd2": {"Vzz_1e21_V_per_m2": null}, "Zr": {"Vzz_1e21_V_per_m2": -4.39, "asymmetry": 0.29, "isotope": "91Zr", "quadrupole_coupling_size_MHz": 18.7, "highest_NQR_line_MHz": 5.52}, "Ni1": {"Vzz_1e21_V_per_m2": 1.72, "asymmetry": 0.0, "isotope": "61Ni", "quadrupole_coupling_size_MHz": 6.75, "highest_NQR_line_MHz": 3.38}, "Ni2": {"Vzz_1e21_V_per_m2": -1.64, "asymmetry": 0.46, "isotope": "61Ni", "quadrupole_coupling_size_MHz": 6.43, "highest_NQR_line_MHz": 3.32}, "Ni3": {"Vzz_1e21_V_per_m2": 1.16, "asymmetry": 0.92, "isotope": "61Ni", "quadrupole_coupling_size_MHz": 4.56, "highest_NQR_line_MHz": 2.58}, "Ni4": {"Vzz_1e21_V_per_m2": -1.17, "asymmetry": 0.95, "isotope": "61Ni", "quadrupole_coupling_size_MHz": 4.57, "highest_NQR_line_MHz": 2.6}, "As1": {"Vzz_1e21_V_per_m2": -10.0, "asymmetry": 0.4, "Vzz_axis": "at right angles to c", "isotope": "75As", "quadrupole_coupling_size_MHz": 75.3, "highest_NQR_line_MHz": 38.7}, "As2": {"Vzz_1e21_V_per_m2": -5.2, "asymmetry": 0.74, "Vzz_axis": "along c", "isotope": "75As", "quadrupole_coupling_size_MHz": 39.1, "highest_NQR_line_MHz": 21.2}, "As3": {"Vzz_1e21_V_per_m2": 3.32, "asymmetry": 0.39, "Vzz_axis": "at right angles to c", "isotope": "75As", "quadrupole_coupling_size_MHz": 24.9, "highest_NQR_line_MHz": 12.8}}}, "structure": {"cell": {"a": 12.761, "c": 3.99}, "sites": [["Nd", "2c", "1/3", "2/3", 0], ["Nd", "3g", 0.1894, 0, 0.5], ["Zr", "3f", 0.5726, 0, 0], ["Ni", "1a", 0, 0, 0], ["Ni", "3g", 0.7251, 0, 0.5], ["Ni", "6j", 0.1871, 0.8079, 0], ["Ni", "6k", 0.1184, 0.4874, 0.5], ["As", "3f", 0.3647, 0, 0], ["As", "3f", 0.8201, 0, 0], ["As", "6k", 0.1729, 0.6996, 0.5]], "relaxed_in": "r²SCAN", "starting_structure": "a calculated one from the Materials Project"}, "ground_state": {"method": "r²SCAN", "program": "our DFT code", "energy_above_hull_meV_per_atom": 0, "magnetic_order_without_4f_moments": "none"}, "notes_on_the_results": {"notes": ["In 10²¹ V/m², Vzz comes out as −0.29 (asymmetry 0.00) at Nd1 and +2.67 (asymmetry 0.63) at Nd2. That isn't given as a value, since the 4f electrons are frozen as a round shell, which leaves out their own gradient.", "By Löwdin's projections, As1's p orbital along the axis of Vzz holds 1.35 electrons, and the two across it 1.31 each on average; As2's p orbital along the axis of Vzz holds 1.35 electrons, and the two across it 1.29 each on average; As3's p orbital along the axis of Vzz holds 1.30 electrons, and the two across it 1.32 each on average. These counts move charge from anions to cations, so they compare only between sites with like neighbours, and to about 0.03 electron. In our tests an imbalance of under 0.2 electron followed the gradient poorly.", "At Zr, Ni1, Ni2, Ni3 and Ni4, a coarser mesh of k-points may change the gradient by up to a quarter, or by 0.04 × 10²¹ V/m² where it is small.", "Where the asymmetry is near 1, Vzz's sign and axis say little."]}, "run_times": {"this_property": ["Our DFT code, r²SCAN single point with electric field gradients, 2 runs (36 atoms): 53 s (176 k-points) and 3.8 min (208 k-points) on 16 vCPUs.", "Our DFT code, r²SCAN single point (36 atoms, 208 k-points): 79 s on 16 vCPUs (AMD EPYC).", "Together these used 96 vCPU-minutes."]}}